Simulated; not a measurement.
{"formula": "Zr2Co3Sn2", "space_group": "R3m", "property": "surface energy and work function", "of": {"face": "(0 1 -1 2)", "terminations": ["half a plane of Co, with 2 Zr at 0.89 Å beneath it as cut", "half a plane of Co, with 2 Sn at 0.89 Å beneath it as cut"]}, "method": {"name": "r²SCAN on a slab", "program": "dft"}, "notes": ["The cut leaves half of one plane on each side, and a face that ends in a whole plane can have very different values.", "The cut breaks 18.1 Zr–Sn (3.02 to 3.15 Å), 12.1 Co–Sn (2.66 to 2.73 Å), 12.1 Zr–Co (2.63 to 2.73 Å) and 9.0 Co–Co (3.01 to 3.09 Å) bonds per nm², for the two new faces together.", "The slab's two sides differ, so its energy and stress are their means, and any pair of numbers is in the order of the terminations.", "The slab is bare and stoichiometric. A learned potential (PET-OMat) chose its cut and starting positions, from which r²SCAN relaxed it, with its middle held.", "The values leave out spin–orbit coupling.", "The remaining notes are on the crystal's structure and ground state.", "r²SCAN puts the magnetic metals Cr, Fe and Co too low in energy beside many of their compounds, so one that has been made can seem unstable, most of all where that element is among its competing phases.", "r²SCAN can give a metal moments that are too large, or that the real one lacks, and can choose the wrong order."], "caution": "Some of these results are doubtful; see the notes after them.", "values": {"mean_surface_energy_J_per_m2": null, "work_function_eV": null}, "structure": {"cell": {"a": 4.381, "c": 21.365}, "sites": [["Zr", "3a", 0, 0, 0], ["Zr", "3a", 0, 0, 0.4923], ["Co", "3a", 0, 0, 0.1237], ["Co", "3a", 0, 0, 0.619], ["Co", "3a", 0, 0, 0.8722], ["Sn", "3a", 0, 0, 0.2494], ["Sn", "3a", 0, 0, 0.7445]], "relaxed_in": "r²SCAN", "starting_structure": "a calculated one from the Open Quantum Materials Database", "slab": {"atoms": 56, "thickness_A": 14.3, "surface_cell": {"a": 7.54, "b": 8.8, "gamma": 90.0}}}, "ground_state": {"method": "r²SCAN", "program": "dft", "energy_above_hull_meV_per_atom": 16, "magnetic_order": "antiferromagnetic"}, "notes_on_the_results": {"notes": ["The slab, or the cell that it's set against, may not have kept the crystal's state of spins and orbitals. So its figures are unreliable, and none is given as a value.", "The remaining notes are on the crystal's structure and ground state.", "In its magnetic order, a distortion strains the crystal by up to 0.6% and shifts atoms by up to 0.03 Å, which is averaged out in the structure that is given."], "on_the_method": {"known_error": "None applies, since it gives no value."}}, "run_times": {"this_property": ["The learned potential PET-OMat, first guess at the structure, which DFT may not use (14 atoms): 11 s on 4 vCPUs (AMD EPYC).", "The learned potential PET-OMat, screening and relaxations of candidate slabs, 3 runs (at most 96 atoms): from 63 s (1 face) to 2.6 min (14 faces) on 16 vCPUs (Intel Xeon), summing to 5.0 min.", "r²SCAN relaxation in a fixed cell, 5 runs (spin-polarised, cell with vacuum): from 1.7 min (28 atoms, 45 k-points, 5 steps) to 24 min (56 atoms, 25 k-points, 6 steps) on 16 vCPUs, summing to 44 min.", "r²SCAN single point, 9 runs (spin-polarised): from 1.7 min (14 atoms, 1,040 k-points) to 23 min (56 atoms, 56 k-points, cell with vacuum) on 16 vCPUs, summing to 55 min.", "Together these used 28 vCPU-hours.", "These runs were for 5 cuts of its faces together."]}}